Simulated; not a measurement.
{"series": "A film of a polar (Pca2₁) fluorite-type crystal (001), 8 cation planes thick, at the polar bulk's lattice, between O-ended RuO₂(100) electrodes", "what_changes": "the film", "about": "These values are gathered from the members' own records, and the series may have further members that aren't given here. A pair of members is compared in the methods that have both. The methods disagree on it if two put it in opposite orders, each by more than any stated margin, and it's otherwise too close to tell if one is within that margin. Signs are counted likewise. A percentage is null where the mean size is within the margin. Agreement between methods doesn't show that they're right.", "quantities": [{"quantity": "the electron barrier at the top electrode, with the polarisation pointing towards it, with HSE06's band edges, in eV", "methods_and_checks": ["Each is a shorted, periodic stack at 0 K, relaxed in r²SCAN+rVV10 in VASP from one domain, with interfaces that the learned potential PET-MAD proposed. The other methods are single points on that structure. The electrodes are strained onto the film, by amounts and in cells that can differ between members. An alloy is one ordered arrangement. A stack with an electrode of pure Fe, Co or Ni has collinear spin, and any other has no spin, even if it's magnetic. A barrier is the distance from the Fermi level to the film's band edge, extrapolated to its outermost cations along the straight line of the electrostatic potential at its middle's atoms, whose slope is the field. In a polar (001) fluorite that line is fitted with a tail from each face, which falls to 31% a plane, so its field is the one that the middle would have without the faces' distortions. The values with HSE06's edges are r²SCAN+rVV10's, moved by HSE06's shift of the edge in the film's bulk, so for one bulk their changes are r²SCAN+rVV10's own. These ideal interfaces miss our marks against measured ones, which are rough, oxidised and full of defects. Our 52 barriers with HSE06's edges are a mean of 0.6 eV (28%) off, counting three that we couldn't calculate as wholly wrong, and their changes between electrodes 0.47 eV (94%), with 71% of signs right. In GaN the Fermi level always came out too near the valence band, by up to 1.2 eV. In our own tests, HSE06 in the whole stack differed from its edges alone by a mean of 0.15 eV, and by up to 0.7 (25%). An electrode twice as thick moved two stacks' barriers by up to 0.07 eV (3%), and Quantum ESPRESSO matched VASP's PBEsol barriers to a mean of 0.01 eV (under 1%). Faces of nearly the same energy can have very different barriers, and the search can miss a lower one. Between HfO₂, Hf₀.₅Zr₀.₅O₂ and ZrO₂ on one electrode, beyond the usual shift between those films, 30% of the barriers differed by over 0.25 eV (14% of their mean), and the worst by 2.5 eV, which can reverse the change on switching. So such a difference may come from the face that was found, and not from the film or electrode."], "members": [{"member": "HfO₂", "note": "Its cell has 79 Å², with an electrode strained by up to 4%. The film is reconstructed at both faces, which can move a barrier by several tenths of an eV. It has doubts on spin.", "HSE06's edges on r²SCAN+rVV10's line-up": 2.8}, {"member": "Hf₀.₅Zr₀.₅O₂", "note": "Its cell has 79 Å², with an electrode strained by up to 4%. The film is reconstructed at both faces, which can move a barrier by several tenths of an eV. It has doubts on spin.", "HSE06's edges on r²SCAN+rVV10's line-up": 2.56}]}, {"quantity": "the electron barrier at the top electrode, with the polarisation pointing towards it, in eV", "methods_and_checks": ["Each is a shorted, periodic stack at 0 K, relaxed in r²SCAN+rVV10 in VASP from one domain, with interfaces that the learned potential PET-MAD proposed. The other methods are single points on that structure. The electrodes are strained onto the film, by amounts and in cells that can differ between members. An alloy is one ordered arrangement. A stack with an electrode of pure Fe, Co or Ni has collinear spin, and any other has no spin, even if it's magnetic. A barrier is the distance from the Fermi level to the film's band edge, extrapolated to its outermost cations along the straight line of the electrostatic potential at its middle's atoms, whose slope is the field. In a polar (001) fluorite that line is fitted with a tail from each face, which falls to 31% a plane, so its field is the one that the middle would have without the faces' distortions. These ideal interfaces miss our marks against measured ones, which are rough, oxidised and full of defects. Our 52 barriers with HSE06's edges are a mean of 0.6 eV (28%) off, counting three that we couldn't calculate as wholly wrong, and their changes between electrodes 0.47 eV (94%), with 71% of signs right. In GaN the Fermi level always came out too near the valence band, by up to 1.2 eV. In our own tests, HSE06 in the whole stack differed from its edges alone by a mean of 0.15 eV, and by up to 0.7 (25%). An electrode twice as thick moved two stacks' barriers by up to 0.07 eV (3%), and Quantum ESPRESSO matched VASP's PBEsol barriers to a mean of 0.01 eV (under 1%). Faces of nearly the same energy can have very different barriers, and the search can miss a lower one. Between HfO₂, Hf₀.₅Zr₀.₅O₂ and ZrO₂ on one electrode, beyond the usual shift between those films, 30% of the barriers differed by over 0.25 eV (14% of their mean), and the worst by 2.5 eV, which can reverse the change on switching. So such a difference may come from the face that was found, and not from the film or electrode."], "members": [{"member": "HfO₂", "note": "Its cell has 79 Å², with an electrode strained by up to 4%. The film is reconstructed at both faces, which can move a barrier by several tenths of an eV. It has doubts on spin.", "r²SCAN+rVV10": 2.37, "PBEsol": 2.0, "LDA": 1.93, "RPBE": 2.18, "TASK": 2.94}, {"member": "Hf₀.₅Zr₀.₅O₂", "note": "Its cell has 79 Å², with an electrode strained by up to 4%. The film is reconstructed at both faces, which can move a barrier by several tenths of an eV. It has doubts on spin.", "r²SCAN+rVV10": 2.14, "PBEsol": 1.78, "LDA": 1.73, "RPBE": 1.9, "TASK": 2.57}], "agreement": {"margin": 0.05, "all methods": {"on_each_member's_sign": {"agree": 2, "disagree": 0}, "on_each_pair's_order": {"agree": 1, "disagree": 0}}, "PBEsol against r²SCAN+rVV10": {"on_each_member's_sign": {"agree": 2, "disagree": 0}, "on_each_pair's_order": {"agree": 1, "disagree": 0}, "mean_difference": -0.365, "mean_absolute_difference_as_percent_of_the_mean_size": 16.2, "mean_absolute_difference_in_changes_between_members_as_percent_of_their_mean_size": 4.3}, "LDA against r²SCAN+rVV10": {"on_each_member's_sign": {"agree": 2, "disagree": 0}, "on_each_pair's_order": {"agree": 1, "disagree": 0}, "mean_difference": -0.425, "mean_absolute_difference_as_percent_of_the_mean_size": 18.8, "mean_absolute_difference_in_changes_between_members_as_percent_of_their_mean_size": 13.0}, "RPBE against r²SCAN+rVV10": {"on_each_member's_sign": {"agree": 2, "disagree": 0}, "on_each_pair's_order": {"agree": 1, "disagree": 0}, "mean_difference": -0.215, "mean_absolute_difference_as_percent_of_the_mean_size": 9.5, "mean_absolute_difference_in_changes_between_members_as_percent_of_their_mean_size": 21.7}, "TASK against r²SCAN+rVV10": {"on_each_member's_sign": {"agree": 2, "disagree": 0}, "on_each_pair's_order": {"agree": 1, "disagree": 0}, "mean_difference": 0.5, "mean_absolute_difference_as_percent_of_the_mean_size": 22.2, "mean_absolute_difference_in_changes_between_members_as_percent_of_their_mean_size": 60.9}}}, {"quantity": "the electron barrier at the top electrode, with the polarisation pointing away from it, with HSE06's band edges, in eV", "methods_and_checks": ["Each is a shorted, periodic stack at 0 K, relaxed in r²SCAN+rVV10 in VASP from one domain, with interfaces that the learned potential PET-MAD proposed. The other methods are single points on that structure. The electrodes are strained onto the film, by amounts and in cells that can differ between members. An alloy is one ordered arrangement. A stack with an electrode of pure Fe, Co or Ni has collinear spin, and any other has no spin, even if it's magnetic. A barrier is the distance from the Fermi level to the film's band edge, extrapolated to its outermost cations along the straight line of the electrostatic potential at its middle's atoms, whose slope is the field. In a polar (001) fluorite that line is fitted with a tail from each face, which falls to 31% a plane, so its field is the one that the middle would have without the faces' distortions. The values with HSE06's edges are r²SCAN+rVV10's, moved by HSE06's shift of the edge in the film's bulk, so for one bulk their changes are r²SCAN+rVV10's own. These ideal interfaces miss our marks against measured ones, which are rough, oxidised and full of defects. Our 52 barriers with HSE06's edges are a mean of 0.6 eV (28%) off, counting three that we couldn't calculate as wholly wrong, and their changes between electrodes 0.47 eV (94%), with 71% of signs right. In GaN the Fermi level always came out too near the valence band, by up to 1.2 eV. In our own tests, HSE06 in the whole stack differed from its edges alone by a mean of 0.15 eV, and by up to 0.7 (25%). An electrode twice as thick moved two stacks' barriers by up to 0.07 eV (3%), and Quantum ESPRESSO matched VASP's PBEsol barriers to a mean of 0.01 eV (under 1%). Faces of nearly the same energy can have very different barriers, and the search can miss a lower one. Between HfO₂, Hf₀.₅Zr₀.₅O₂ and ZrO₂ on one electrode, beyond the usual shift between those films, 30% of the barriers differed by over 0.25 eV (14% of their mean), and the worst by 2.5 eV, which can reverse the change on switching. So such a difference may come from the face that was found, and not from the film or electrode."], "members": [{"member": "HfO₂", "note": "Its cell has 79 Å², with an electrode strained by up to 4%. The film is reconstructed at both faces, which can move a barrier by several tenths of an eV. It has doubts on spin.", "HSE06's edges on r²SCAN+rVV10's line-up": 4.51}, {"member": "Hf₀.₅Zr₀.₅O₂", "note": "Its cell has 79 Å², with an electrode strained by up to 4%. The film is reconstructed at both faces, which can move a barrier by several tenths of an eV. It has doubts on spin.", "HSE06's edges on r²SCAN+rVV10's line-up": 4.16}]}, {"quantity": "the electron barrier at the top electrode, with the polarisation pointing away from it, in eV", "methods_and_checks": ["Each is a shorted, periodic stack at 0 K, relaxed in r²SCAN+rVV10 in VASP from one domain, with interfaces that the learned potential PET-MAD proposed. The other methods are single points on that structure. The electrodes are strained onto the film, by amounts and in cells that can differ between members. An alloy is one ordered arrangement. A stack with an electrode of pure Fe, Co or Ni has collinear spin, and any other has no spin, even if it's magnetic. A barrier is the distance from the Fermi level to the film's band edge, extrapolated to its outermost cations along the straight line of the electrostatic potential at its middle's atoms, whose slope is the field. In a polar (001) fluorite that line is fitted with a tail from each face, which falls to 31% a plane, so its field is the one that the middle would have without the faces' distortions. These ideal interfaces miss our marks against measured ones, which are rough, oxidised and full of defects. Our 52 barriers with HSE06's edges are a mean of 0.6 eV (28%) off, counting three that we couldn't calculate as wholly wrong, and their changes between electrodes 0.47 eV (94%), with 71% of signs right. In GaN the Fermi level always came out too near the valence band, by up to 1.2 eV. In our own tests, HSE06 in the whole stack differed from its edges alone by a mean of 0.15 eV, and by up to 0.7 (25%). An electrode twice as thick moved two stacks' barriers by up to 0.07 eV (3%), and Quantum ESPRESSO matched VASP's PBEsol barriers to a mean of 0.01 eV (under 1%). Faces of nearly the same energy can have very different barriers, and the search can miss a lower one. Between HfO₂, Hf₀.₅Zr₀.₅O₂ and ZrO₂ on one electrode, beyond the usual shift between those films, 30% of the barriers differed by over 0.25 eV (14% of their mean), and the worst by 2.5 eV, which can reverse the change on switching. So such a difference may come from the face that was found, and not from the film or electrode."], "members": [{"member": "HfO₂", "note": "Its cell has 79 Å², with an electrode strained by up to 4%. The film is reconstructed at both faces, which can move a barrier by several tenths of an eV. It has doubts on spin.", "r²SCAN+rVV10": 4.09, "PBEsol": 3.56, "LDA": 3.48, "RPBE": 3.75, "TASK": 4.81}, {"member": "Hf₀.₅Zr₀.₅O₂", "note": "Its cell has 79 Å², with an electrode strained by up to 4%. The film is reconstructed at both faces, which can move a barrier by several tenths of an eV. It has doubts on spin.", "r²SCAN+rVV10": 3.73, "PBEsol": 3.22, "LDA": 3.17, "RPBE": 3.34, "TASK": 4.3}], "agreement": {"margin": 0.05, "all methods": {"on_each_member's_sign": {"agree": 2, "disagree": 0}, "on_each_pair's_order": {"agree": 1, "disagree": 0}}, "PBEsol against r²SCAN+rVV10": {"on_each_member's_sign": {"agree": 2, "disagree": 0}, "on_each_pair's_order": {"agree": 1, "disagree": 0}, "mean_difference": -0.52, "mean_absolute_difference_as_percent_of_the_mean_size": 13.3, "mean_absolute_difference_in_changes_between_members_as_percent_of_their_mean_size": 5.6}, "LDA against r²SCAN+rVV10": {"on_each_member's_sign": {"agree": 2, "disagree": 0}, "on_each_pair's_order": {"agree": 1, "disagree": 0}, "mean_difference": -0.585, "mean_absolute_difference_as_percent_of_the_mean_size": 15.0, "mean_absolute_difference_in_changes_between_members_as_percent_of_their_mean_size": 13.9}, "RPBE against r²SCAN+rVV10": {"on_each_member's_sign": {"agree": 2, "disagree": 0}, "on_each_pair's_order": {"agree": 1, "disagree": 0}, "mean_difference": -0.365, "mean_absolute_difference_as_percent_of_the_mean_size": 9.3, "mean_absolute_difference_in_changes_between_members_as_percent_of_their_mean_size": 13.9}, "TASK against r²SCAN+rVV10": {"on_each_member's_sign": {"agree": 2, "disagree": 0}, "on_each_pair's_order": {"agree": 1, "disagree": 0}, "mean_difference": 0.645, "mean_absolute_difference_as_percent_of_the_mean_size": 16.5, "mean_absolute_difference_in_changes_between_members_as_percent_of_their_mean_size": 41.7}}}, {"quantity": "the upward polarisation in the film's middle, as a share of the bulk's at the same strain, after relaxing from the upward state", "methods_and_checks": ["Each is a shorted, periodic stack at 0 K, relaxed in r²SCAN+rVV10 in VASP from one domain, with interfaces that the learned potential PET-MAD proposed. The other methods are single points on that structure. The electrodes are strained onto the film, by amounts and in cells that can differ between members. An alloy is one ordered arrangement. A stack with an electrode of pure Fe, Co or Ni has collinear spin, and any other has no spin, even if it's magnetic. The barriers' changes on switching also miss our mark. Eight are a mean of 0.7 eV (130%) from measured ones, which is worse than guessing no change. SrRuO₃'s screening length on BaTiO₃ is 2.1 and 3.4 times two measured ones. An electrode twice as thick moved two stacks' changes by 0.05 eV (14 and 10%). Faces of nearly the same energy can have very different barriers, and the search can miss a lower one. Between HfO₂, Hf₀.₅Zr₀.₅O₂ and ZrO₂ on one electrode, beyond the usual shift between those films, 30% of the barriers differed by over 0.25 eV (14% of their mean), and the worst by 2.5 eV, which can reverse the change on switching. So such a difference may come from the face that was found, and not from the film or electrode."], "members": [{"member": "HfO₂", "note": "Its cell has 79 Å², with an electrode strained by up to 4%. The film is reconstructed at both faces, which can move a barrier by several tenths of an eV. It has doubts on spin.", "r²SCAN+rVV10": 0.7}, {"member": "Hf₀.₅Zr₀.₅O₂", "note": "Its cell has 79 Å², with an electrode strained by up to 4%. The film is reconstructed at both faces, which can move a barrier by several tenths of an eV. It has doubts on spin.", "r²SCAN+rVV10": 0.64}, {"member": "ZrO₂", "note": "Its cell has 80 Å², with an electrode strained by up to 4%. Polarised upwards: Its middle turned into the tetragonal phase. The film is reconstructed at both faces, which can move a barrier by several tenths of an eV. It has doubts on spin.", "r²SCAN+rVV10": 0.05}]}, {"quantity": "the top electrode's electron barrier with the polarisation pointing away from it, less that with it pointing towards it, in eV", "methods_and_checks": ["Each is a shorted, periodic stack at 0 K, relaxed in r²SCAN+rVV10 in VASP from one domain, with interfaces that the learned potential PET-MAD proposed. The other methods are single points on that structure. The electrodes are strained onto the film, by amounts and in cells that can differ between members. An alloy is one ordered arrangement. A stack with an electrode of pure Fe, Co or Ni has collinear spin, and any other has no spin, even if it's magnetic. A barrier is the distance from the Fermi level to the film's band edge, extrapolated to its outermost cations along the straight line of the electrostatic potential at its middle's atoms, whose slope is the field. In a polar (001) fluorite that line is fitted with a tail from each face, which falls to 31% a plane, so its field is the one that the middle would have without the faces' distortions. A cubic electrode on a perovskite starts from one registry in both polarities, and otherwise each polarity has its own lowest interfaces. A change in their bonding can outweigh the imperfect screening, and reverse the sign. The barriers' changes on switching also miss our mark. Eight are a mean of 0.7 eV (130%) from measured ones, which is worse than guessing no change. SrRuO₃'s screening length on BaTiO₃ is 2.1 and 3.4 times two measured ones. An electrode twice as thick moved two stacks' changes by 0.05 eV (14 and 10%). Faces of nearly the same energy can have very different barriers, and the search can miss a lower one. Between HfO₂, Hf₀.₅Zr₀.₅O₂ and ZrO₂ on one electrode, beyond the usual shift between those films, 30% of the barriers differed by over 0.25 eV (14% of their mean), and the worst by 2.5 eV, which can reverse the change on switching. So such a difference may come from the face that was found, and not from the film or electrode."], "members": [{"member": "HfO₂", "note": "Its cell has 79 Å², with an electrode strained by up to 4%. The film is reconstructed at both faces, which can move a barrier by several tenths of an eV. It has doubts on spin.", "r²SCAN+rVV10": 1.71, "PBEsol": 1.56, "LDA": 1.55, "RPBE": 1.57, "TASK": 1.87}, {"member": "Hf₀.₅Zr₀.₅O₂", "note": "Its cell has 79 Å², with an electrode strained by up to 4%. The film is reconstructed at both faces, which can move a barrier by several tenths of an eV. It has doubts on spin.", "r²SCAN+rVV10": 1.59, "PBEsol": 1.44, "LDA": 1.44, "RPBE": 1.44, "TASK": 1.73}], "agreement": {"margin": 0.05, "all methods": {"on_each_member's_sign": {"agree": 2, "disagree": 0}, "on_each_pair's_order": {"agree": 1, "disagree": 0}}, "PBEsol against r²SCAN+rVV10": {"on_each_member's_sign": {"agree": 2, "disagree": 0}, "on_each_pair's_order": {"agree": 1, "disagree": 0}, "mean_difference": -0.15, "mean_absolute_difference_as_percent_of_the_mean_size": 9.1, "mean_absolute_difference_in_changes_between_members_as_percent_of_their_mean_size": 0.0}, "LDA against r²SCAN+rVV10": {"on_each_member's_sign": {"agree": 2, "disagree": 0}, "on_each_pair's_order": {"agree": 1, "disagree": 0}, "mean_difference": -0.155, "mean_absolute_difference_as_percent_of_the_mean_size": 9.4, "mean_absolute_difference_in_changes_between_members_as_percent_of_their_mean_size": 8.3}, "RPBE against r²SCAN+rVV10": {"on_each_member's_sign": {"agree": 2, "disagree": 0}, "on_each_pair's_order": {"agree": 1, "disagree": 0}, "mean_difference": -0.145, "mean_absolute_difference_as_percent_of_the_mean_size": 8.8, "mean_absolute_difference_in_changes_between_members_as_percent_of_their_mean_size": 8.3}, "TASK against r²SCAN+rVV10": {"on_each_member's_sign": {"agree": 2, "disagree": 0}, "on_each_pair's_order": {"agree": 1, "disagree": 0}, "mean_difference": 0.15, "mean_absolute_difference_as_percent_of_the_mean_size": 9.1, "mean_absolute_difference_in_changes_between_members_as_percent_of_their_mean_size": 16.7}}}, {"quantity": "the top electrode's effective screening length, in Å", "methods_and_checks": ["Each is a shorted, periodic stack at 0 K, relaxed in r²SCAN+rVV10 in VASP from one domain, with interfaces that the learned potential PET-MAD proposed. The other methods are single points on that structure. The electrodes are strained onto the film, by amounts and in cells that can differ between members. An alloy is one ordered arrangement. A stack with an electrode of pure Fe, Co or Ni has collinear spin, and any other has no spin, even if it's magnetic. A barrier is the distance from the Fermi level to the film's band edge, extrapolated to its outermost cations along the straight line of the electrostatic potential at its middle's atoms, whose slope is the field. In a polar (001) fluorite that line is fitted with a tail from each face, which falls to 31% a plane, so its field is the one that the middle would have without the faces' distortions. The effective screening length is ε₀ times the barrier's change on switching, over the displacement field's. A cubic electrode on a perovskite starts from one registry in both polarities, and otherwise each polarity has its own lowest interfaces. A change in their bonding can outweigh the imperfect screening, and reverse the sign. The barriers' changes on switching also miss our mark. Eight are a mean of 0.7 eV (130%) from measured ones, which is worse than guessing no change. SrRuO₃'s screening length on BaTiO₃ is 2.1 and 3.4 times two measured ones. An electrode twice as thick moved two stacks' changes by 0.05 eV (14 and 10%). Faces of nearly the same energy can have very different barriers, and the search can miss a lower one. Between HfO₂, Hf₀.₅Zr₀.₅O₂ and ZrO₂ on one electrode, beyond the usual shift between those films, 30% of the barriers differed by over 0.25 eV (14% of their mean), and the worst by 2.5 eV, which can reverse the change on switching. So such a difference may come from the face that was found, and not from the film or electrode."], "members": [{"member": "HfO₂", "note": "Its cell has 79 Å², with an electrode strained by up to 4%. The film is reconstructed at both faces, which can move a barrier by several tenths of an eV. It has doubts on spin.", "r²SCAN+rVV10": 0.221}, {"member": "Hf₀.₅Zr₀.₅O₂", "note": "Its cell has 79 Å², with an electrode strained by up to 4%. The film is reconstructed at both faces, which can move a barrier by several tenths of an eV. It has doubts on spin.", "r²SCAN+rVV10": 0.23}]}, {"quantity": "the field along the polarisation, in MV/cm", "methods_and_checks": ["Each is a shorted, periodic stack at 0 K, relaxed in r²SCAN+rVV10 in VASP from one domain, with interfaces that the learned potential PET-MAD proposed. The other methods are single points on that structure. The electrodes are strained onto the film, by amounts and in cells that can differ between members. An alloy is one ordered arrangement. A stack with an electrode of pure Fe, Co or Ni has collinear spin, and any other has no spin, even if it's magnetic. A barrier is the distance from the Fermi level to the film's band edge, extrapolated to its outermost cations along the straight line of the electrostatic potential at its middle's atoms, whose slope is the field. In a polar (001) fluorite that line is fitted with a tail from each face, which falls to 31% a plane, so its field is the one that the middle would have without the faces' distortions. A cubic electrode on a perovskite starts from one registry in both polarities, and otherwise each polarity has its own lowest interfaces. A change in their bonding can outweigh the imperfect screening, and reverse the sign. The barriers' changes on switching also miss our mark. Eight are a mean of 0.7 eV (130%) from measured ones, which is worse than guessing no change. SrRuO₃'s screening length on BaTiO₃ is 2.1 and 3.4 times two measured ones. An electrode twice as thick moved two stacks' changes by 0.05 eV (14 and 10%). Faces of nearly the same energy can have very different barriers, and the search can miss a lower one. Between HfO₂, Hf₀.₅Zr₀.₅O₂ and ZrO₂ on one electrode, beyond the usual shift between those films, 30% of the barriers differed by over 0.25 eV (14% of their mean), and the worst by 2.5 eV, which can reverse the change on switching. So such a difference may come from the face that was found, and not from the film or electrode."], "members": [{"member": "HfO₂", "note": "Its cell has 79 Å², with an electrode strained by up to 4%. The film is reconstructed at both faces, which can move a barrier by several tenths of an eV. It has doubts on spin.", "r²SCAN+rVV10": -9.72, "PBEsol": -8.83, "LDA": -8.79, "RPBE": -8.91, "TASK": -10.61}, {"member": "Hf₀.₅Zr₀.₅O₂", "note": "Its cell has 79 Å², with an electrode strained by up to 4%. The film is reconstructed at both faces, which can move a barrier by several tenths of an eV. It has doubts on spin.", "r²SCAN+rVV10": -8.99, "PBEsol": -8.13, "LDA": -8.13, "RPBE": -8.15, "TASK": -9.79}], "agreement": {"margin": 0.3, "all methods": {"on_each_member's_sign": {"agree": 2, "disagree": 0}, "on_each_pair's_order": {"agree": 1, "disagree": 0}}, "PBEsol against r²SCAN+rVV10": {"on_each_member's_sign": {"agree": 2, "disagree": 0}, "on_each_pair's_order": {"agree": 1, "disagree": 0}, "mean_difference": 0.875, "mean_absolute_difference_as_percent_of_the_mean_size": 9.4, "mean_absolute_difference_in_changes_between_members_as_percent_of_their_mean_size": 4.1}, "LDA against r²SCAN+rVV10": {"on_each_member's_sign": {"agree": 2, "disagree": 0}, "on_each_pair's_order": {"agree": 1, "disagree": 0}, "mean_difference": 0.895, "mean_absolute_difference_as_percent_of_the_mean_size": 9.6, "mean_absolute_difference_in_changes_between_members_as_percent_of_their_mean_size": 9.6}, "RPBE against r²SCAN+rVV10": {"on_each_member's_sign": {"agree": 2, "disagree": 0}, "on_each_pair's_order": {"agree": 1, "disagree": 0}, "mean_difference": 0.825, "mean_absolute_difference_as_percent_of_the_mean_size": 8.8, "mean_absolute_difference_in_changes_between_members_as_percent_of_their_mean_size": 4.1}, "TASK against r²SCAN+rVV10": {"on_each_member's_sign": {"agree": 2, "disagree": 0}, "on_each_pair's_order": {"agree": 1, "disagree": 0}, "mean_difference": -0.845, "mean_absolute_difference_as_percent_of_the_mean_size": 9.0, "mean_absolute_difference_in_changes_between_members_as_percent_of_their_mean_size": 12.3}}}]}